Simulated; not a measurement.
{"property": "cleavage", "host": "CuBe", "host_structure": "B2", "plane": "(1 0 0)", "series": ["The cleavage of B2 CuBe", "The cleavage of B2 crystals on (1 0 0)"], "definition": "The work of separation is the energy to part the crystal at a cut, per unit area, and so is the sum of the two new faces' energies. The rigid one moves the two sides apart with no atom relaxed, and the traction is its slope with the opening. The cut is the one with the lowest relaxed work that was found in the plane's own cell, and the lowest work also counts any wider cell that was searched. Griffith's toughness is the stress intensity at which a sharp mode-I crack on this plane releases the lowest work, by anisotropic elasticity in plane strain. It is given as a range over the directions of the crack's front. It leaves out lattice trapping and plastic flow, so a ductile metal's real toughness is far higher. The z axis is the plane's normal, so a slab's upper face is (1 0 0).", "method": "r²SCAN in VASP 6.6.1 (a patched build), on 12 atoms that are 16.0 Å thick, in a cell of 2.67 × 2.67 Å, with about 12.5 Å of vacuum once they're apart. The learned potential PET-MAD ranked 1 cut of the plane's own cell, and searched the lowest for other forms, in 58 relaxations from shakes and bursts of heat. It searched 2 doubled cells and the 2×2 one likewise, for reconstructions and stepped cuts, in 466 more. r²SCAN then relaxed the starts that are listed, and every value and structure here is DFT's. No atom was added or removed, and a reconstruction of a longer period would be missed. Proposed forms in which a layer peels off were left out, since in a metastable crystal they begin another phase. So were clean faces on which the search's heat or hard shakes had put an atom on another element's site, or sunk one metal below another, which takes diffusion. The slab's middle, with 4 of its atoms, was held as in the crystal. The rest was relaxed on 121 k-points, and the energy is on 324 k-points, with Methfessel–Paxton smearing of 0.2 eV and, where its faces differ, a dipole correction. A relaxation had that only if the slab has a gap and its two vacuum levels differ by over 1 eV. The closed cell has the same points in the plane, and its cut was opened by lengthening its third vector, with fewer points along that as it opens, which can move the curve's tail by up to 3% of the work. All values are from plane waves to 600 eV and the PAW datasets Cu_GW and Be. Stresses were corrected for the basis's Pulay stress. The clean cells were run without spin. PBEsol, RPBE and r²SCAN+rVV10 repeated the key energies, and the traction at r²SCAN's peak, as single points on its structures, strained to their own lattices, but for r²SCAN+rVV10, which is on r²SCAN's. The other functionals had the starting moments of r²SCAN's magnetic states, and tried no others. Bader's charges are from critic2. Neighbours are listed out to 2.82 Å, or to 1.22 times the nearest one's distance if that is more, and gaps are those on the k-mesh. There is no spin–orbit coupling, zero-point motion or temperature.", "known_errors": "The main method missed its check against published measurements, most of them taken from abstracts or at second hand: Griffith's toughness was off by 64% (1.3 MPa√m) at the median of 12 measured planes of metallic crystals, and too low in 9, as plastic flow adds to the real one, and the order was right in 60% of the pairs whose measurements differ by over 30%. The plane of lowest toughness was one that is seen to cleave most readily in 36 of 47 crystals. In a sample of planes, a finer k-mesh or a thicker slab moved the work by under 1%, but by 3% where a face reconstructs deeply. Single points in a second code, our DFT code, on the same structures gave most works within 2%, and all within about 4%. With dispersion a slab still attracts its images: twice the vacuum raised such functionals' works by up to 0.013 J/m², which is 3% of a layered crystal's. A harder search of the wider cells was then added wherever a wider form competes, except in metallic elements, but such a plane may have a still lower one. The traction is that of the cut of the lowest rigid work, and on the learned potential another cut's peak is over 10% lower in 4% of planes.", "rigid_work_of_separation_J_per_m2": {"r2SCAN": 4.35, "PBEsol": 4.51, "RPBE": 3.62, "r2SCAN+rVV10": 4.82}, "relaxed_work_of_separation_J_per_m2": {"r2SCAN": 4.16, "PBEsol": 4.36, "RPBE": 3.44, "r2SCAN+rVV10": 4.64}, "agreement_on_the_lowest_work": "The methods span 1.2 J/m², or 29% of their mean size.", "peak_traction_GPa": {"r2SCAN": 25.7, "PBEsol": 25.9, "RPBE": 22.0, "r2SCAN+rVV10": 26.6}, "agreement_on_the_traction": "The methods span 4.6 GPa, or 18% of their mean size.", "opening_at_the_peak_r2SCAN_ang": 0.71, "Griffith_toughness_r2SCAN_MPa_sqrt_m": [0.91, 0.97], "stiffness_along_the_normal_r2SCAN_GPa": 210, "cut": {"bonds_broken_in_the_cell": "4 Cu–Be of 2.31 Å, 1 Be–Be of 2.67 Å, 1 Cu–Cu of 2.67 Å", "outermost_atoms": "1 Cu on the upper face and 1 Be on the lower", "gap_between_its_atomic_planes_ang": 1.34, "bonds_broken_per_nm2": 84.1, "rigid_work_per_broken_bond_r2SCAN_eV": 0.32}, "perfect_crystal_r2SCAN": {"space_group": "Pm-3m (221)", "conventional_cell_to_which_the_indices_refer": {"a_ang": 2.672}, "atoms": [{"element": "Be", "neighbours_ang": "8 Cu at 2.314, 6 Be at 2.672", "bader_charge_e": 1.41}, {"element": "Cu", "neighbours_ang": "8 Be at 2.314, 6 Cu at 2.672", "bader_charge_e": -1.41}]}, "rigid_opening_r2SCAN": {"columns": ["opening_ang", "energy_J_per_m2", "traction_GPa"], "rows": ["0 | 0.0 | 0.02", "0.15 | 0.095 | 11.6", "0.3 | 0.331 | 19.0", "0.45 | 0.654 | 23.4", "0.6 | 1.023 | 25.3", "0.71 | 1.305 | 25.7", "0.8 | 1.534 | 25.3", "1.05 | 2.153 | 22.1", "1.4 | 2.835 | 16.8", "1.9 | 3.495 | 10.2", "2.6 | 3.998 | 4.64", "3.6 | 4.259 | 1.18", "apart | 4.345 | –"]}, "starts_on_the_coarser_mesh_r2SCAN": [{"start": "the rigid cut", "work_J_per_m2": 4.16, "ended": "as the one given"}, {"start": "a shake of the best", "work_J_per_m2": 4.16}], "relaxed_slab_r2SCAN": {"work_function_eV": {"upper_face": 4.55, "lower_face": 3.92}, "outermost_atoms_of_the_upper_face": [{"element": "Cu", "depth_ang": 0.0, "moved_outwards_ang": -0.05, "moved_sideways_ang": 0.0, "neighbours_ang": "4 Be at 2.283, 1 Cu at 2.652, 4 Cu at 2.672", "bader_charge_e": -0.75}, {"element": "Be", "depth_ang": 1.28, "moved_outwards_ang": 0.0, "moved_sideways_ang": 0.0, "neighbours_ang": "4 Cu at 2.283, 4 Cu at 2.334, 5 Be at 2.673", "bader_charge_e": 1.4}], "outermost_atoms_of_the_lower_face": [{"element": "Be", "depth_ang": 0.0, "moved_outwards_ang": -0.2, "moved_sideways_ang": 0.0, "neighbours_ang": "4 Cu at 2.198, 1 Be at 2.485, 4 Be at 2.672", "bader_charge_e": 1.4}, {"element": "Cu", "depth_ang": 1.12, "moved_outwards_ang": 0.02, "moved_sideways_ang": 0.0, "neighbours_ang": "4 Be at 2.198, 4 Be at 2.329, 4 Cu at 2.672, 1 Cu at 2.699", "bader_charge_e": -2.11}, {"element": "Be", "depth_ang": 2.49, "moved_outwards_ang": -0.01, "moved_sideways_ang": 0.0, "neighbours_ang": "4 Cu at 2.314, 4 Cu at 2.329, 1 Be at 2.485, 5 Be at 2.670", "bader_charge_e": 1.42}], "structure": {"cell_ang": [[2.672, 0.0, 0.0], [0.0, 2.672, 0.0], [0.0, 0.0, 27.2]], "atoms_ang": ["Be -1.336 -1.336 6.446", "Cu 0.000 0.000 7.570", "Be -1.336 -1.336 8.932", "Cu 0.000 0.000 10.268", "Be -1.336 -1.336 11.594", "Cu 0.000 0.000 12.930", "Be -1.336 -1.336 14.265", "Cu 0.000 0.000 15.601", "Be -1.336 -1.336 16.934", "Cu 0.000 0.000 18.240", "Be -1.336 -1.336 19.611", "Cu 0.000 0.000 20.892"]}}, "run_times": ["r²SCAN relaxation of the crystal, in VASP (2 atoms): 91 s on 16 vCPUs (AMD EPYC).", "a search of cuts and their faces on the learned potential PET-MAD (12 atoms): 108 s on 16 vCPUs (Intel Xeon).", "r²SCAN relaxation of a slab, in VASP (12 atoms): 249 s on 16 vCPUs (Intel Xeon).", "r²SCAN relaxation of a slab, from a shake, in VASP (12 atoms): 341 s on 16 vCPUs (AMD EPYC).", "r²SCAN single point of the closed cell, in VASP (12 atoms): 127 s on 16 vCPUs (AMD EPYC).", "r²SCAN single point of a slab, in VASP, 2 runs (12 atoms): 151 to 250 s each on 16 vCPUs (AMD EPYC).", "r²SCAN single point of a partly opened cut, in VASP, 11 runs (12 atoms): 94 to 180 s each on 16 vCPUs (AMD EPYC).", "PBEsol relaxation of the crystal, in VASP (2 atoms): 21 s on 16 vCPUs (AMD EPYC).", "PBEsol single point of the closed cell, in VASP (12 atoms): 70 s on 16 vCPUs (AMD EPYC).", "PBEsol single point of a slab, in VASP, 2 runs (12 atoms): 123 to 124 s each on 16 vCPUs (AMD EPYC).", "PBEsol single point of a partly opened cut, in VASP (12 atoms): 75 s on 16 vCPUs (AMD EPYC).", "RPBE relaxation of the crystal, in VASP (2 atoms): 22 s on 16 vCPUs (AMD EPYC).", "RPBE single point of the closed cell, in VASP (12 atoms): 55 s on 16 vCPUs (AMD EPYC).", "RPBE single point of a slab, in VASP, 2 runs (12 atoms): 121 to 137 s each on 16 vCPUs (AMD EPYC).", "RPBE single point of a partly opened cut, in VASP (12 atoms): 81 s on 16 vCPUs (AMD EPYC).", "r²SCAN+rVV10 single point of the closed cell, in VASP (12 atoms): 146 s on 16 vCPUs (Intel Xeon).", "r²SCAN+rVV10 single point of a slab, in VASP, 2 runs (12 atoms): 149 to 235 s each on 16 vCPUs (AMD EPYC).", "r²SCAN+rVV10 single point of a partly opened cut, in VASP (12 atoms): 171 s on 16 vCPUs (AMD EPYC).", "a search of faces in a wider cell on the learned potential PET-MAD, 3 runs (24 to 48 atoms): 182 to 944 s each on 16 vCPUs (AMD EPYC, Intel Xeon).", "r²SCAN phonons and stiffness of the unstrained crystal, in VASP (32 atoms): 627 s on 32 vCPUs (AMD EPYC)."]}